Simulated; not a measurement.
{"formula": "Rb2O", "space_group": "Fm-3m", "property": "relaxed structure and ground state", "method": {"name": "PBE+D3", "program": "dft", "in_general": "The crystal is relaxed with density functional theory in a plane-wave PAW code, using PBE+D3, with spin. That is PBE, a GGA functional, with the D3(BJ) correction for dispersion forces. DFT starts from a learned potential's guess (PET-MAD or PET-OMat) where that lies near the starting structure, and from the starting structure too where the guess goes far. A few collinear magnetic orders are tried wherever a moment survives, and the relaxation keeps the starting symmetry unless such an order lowers it. All this is at 0 K, for perfectly ordered crystals, without zero-point energy, spin–orbit coupling or a Hubbard U."}, "values": {"volume_Å3_per_atom": 25.73, "density_g_per_cm3": 4.02, "formation_energy_eV_per_atom": -1.021, "band_gap_eV": 1.47, "least_direct_gap_eV": 2.13, "magnetic_order": "none"}, "structure": {"cell": {"a": 6.759}, "sites": [["Rb", "8c", 0.25, 0.25, 0.25], ["O", "4a", 0, 0, 0]], "relaxed_in": "PBE+D3", "starting_structure": "a measured one from the Crystallography Open Database", "before_relaxation": {"space_group": "Fm-3m", "cell": {"a": 6.74}, "sites": [["Rb", "8c", 0.25, 0.25, 0.25], ["O", "4a", 0, 0, 0]]}}, "measured": ["Measured at an unlisted temperature: a = 6.740 Å (Wyckoff, Crystal Structures, volume 1, 1963; COD 9009067). The relaxed volume is 0.8% larger."], "notes_on_the_results": {"notes": ["Relaxed Rb₂O: space group Fm-3m, 3 atoms in the primitive cell, 25.73 Å³ per atom, 4.02 g/cm³", "Neighbours: Rb has 4 O at 2.93 Å [RbO₄ tetrahedron]. O has 8 Rb at 2.93 Å [ORb₈ cube]. The shortest Rb–Rb distance is 3.38 Å.", "Formation energy: −1.021 eV per atom, from bcc Rb (space group Im-3m) and O₂ molecules.", "Magnetism: no moments survive from a start with parallel spins.", "Band gap (PBE+D3): 1.47 eV, indirect, from X to Γ. The least direct gap is 2.13 eV, at Γ."]}, "run_times": {"this_calculation": ["PBE+D3 single point, 2 runs (3 atoms): 3 s (5×5×5 k-mesh, spin-polarised) and 3 s (8×8×8 k-mesh) on 4 vCPUs (AMD EPYC).", "PBE+D3 relaxation (3 atoms, 5×5×5 k-mesh, 2 steps): 3 s on 4 vCPUs (AMD EPYC).", "PBE+D3 single point with band energies, 2 runs (3 atoms, 5×5×5 k-mesh): 2 s (bands at 11 k-points) and 5 s (bands at 47 k-points) on 4 vCPUs.", "s-dftd3, D3 dispersion energies at several volumes (3 atoms): 1 s on 4 vCPUs (Intel Xeon).", "Together these used 68 vCPU-seconds."]}}